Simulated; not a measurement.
{"formula": "Sr3CaTe4", "space_group": "Cmmm", "property": "lattice thermal conductivity", "of": {"temperature_K": 600}, "method": {"name": "the phonons' Boltzmann equation with three-phonon, four-phonon and isotope scattering, and wave-like tunnelling between branches, on forces from r²SCAN+rVV10", "program": "The DFT code, phono3py 4.13 and FourPhonon 1.3, with our own scripts for the force constants", "known_error": "In our test of r²SCAN near 300 K on 44 crystals that are bonded in three dimensions, it lay typically 13% above single crystals' measured values and 50% above polycrystals', and one in ten was off by a factor of 2."}, "notes": ["Sr and Ca are ordered here on sites with like surroundings, over which a real sample may mix them at random. The conductivity is the ordered model's. Scattering by disorder is left out, so the disordered alloy's may be several times lower, above all where it mixes unlike masses.", "The conductivity is a mean over directions, for the perfect lattice as it is at 0 K, whether or not that survives to this temperature.", "The force constants were fitted to the forces in 140 randomly displaced supercells, with Born charges found by perturbation theory with r²SCAN.", "The strongest bonds set the cubic forces' share, which says little of a loosely held atom.", "The carriers' medians are weighted by the heat that each mode carries, and that of the free path needn't be the product of the other two. These medians follow whichever modes still carry the heat, so more scattering can raise them.", "Branches are counted from the lowest at each wavevector.", "The phonons' mesh has 1,530 wavevectors, and a listed mode's share of the heat is that of all its equivalent wavevectors together. The modes nearest Γ also stand for the longer waves that the mesh misses, so their shares, and those of the lowest frequencies, depend on the mesh. The four-phonon rates are sampled at random, so the lifetime and share of a mode that is scattered mostly that way can be far off.", "Tunnelling between branches is in the conductivity, and is left out of the shares of the heat and of the medians.", "An element's sites are numbered in the order in which the structure lists them.", "Wavevectors q are in the reciprocal axes of the conventional cell. After ≡ comes the shortest equivalent one.", "The values leave out spin–orbit coupling.", "The remaining notes are on the crystal's structure and ground state.", "The gap in r²SCAN+rVV10 is typically 20 to 30% too narrow, by our tests.", "With spin–orbit coupling a gap in r²SCAN+rVV10 is usually too narrow, so it needn't be nearer the real one than the gap without."], "values": {"conductivity_W_per_m_K": 3.4, "conductivity_by_axis_W_per_m_K": {"a": 3.4, "b": 3.1, "c": 3.6}, "isotopically_pure_conductivity_W_per_m_K": 3.4, "conductivity_in_100_nm_grains_W_per_m_K": 2.4, "conductivity_by_axis_within_one_100_nm_grain_W_per_m_K": {"a": 2.5, "b": 2.3, "c": 2.6}, "frequency_below_which_heat_is_carried_in_100_nm_grains_cm-1": {"50%": 57, "90%": 93}, "percent_of_heat_by_the_lowest_three_branches_in_100_nm_grains": 53, "lattice_thermal_diffusivity_mm2_per_s": 2.9, "isochoric_heat_capacity_MJ_per_m3_K": 1.15, "heat_carriers": {"median_free_path_nm": 16, "median_speed_km_per_s": 1.8, "median_lifetime_ps": 8.4, "percent_of_heat_capacity_that_carries_half_the_heat": 4.2}, "frequency_below_which_heat_is_carried_cm-1": {"50%": 49, "90%": 89}, "percent_of_heat_by_frequency_cm-1": {"0 to 10": 8, "10 to 20": 11, "20 to 30": 11, "30 to 40": 10, "40 to 50": 12, "50 to 60": 14, "60 to 70": 11, "70 to 80": 7, "80 to 90": 8, "90 to 100": 5, "over 100": 4}, "percent_of_heat_by_branch": {"1": 34, "2": 17, "3": 13, "4": 6, "5": 5, "6": 3, "7 to 24": 22}, "modes_that_carry_the_most_heat": [{"branch": 1, "at": "q = (1/9, 1/5, 1/17)", "equivalent_wavevectors": 8, "frequency_cm-1": 14, "speed_km_per_s": 1.9, "lifetime_ps": 210, "percent_of_heat": 2.5}, {"branch": 1, "at": "q = (0, 0, 1/17)", "equivalent_wavevectors": 2, "frequency_cm-1": 8, "speed_km_per_s": 1.9, "lifetime_ps": 590, "percent_of_heat": 2.1}, {"branch": 1, "at": "q = (0, 1/5, 0)", "equivalent_wavevectors": 2, "frequency_cm-1": 9, "speed_km_per_s": 1.8, "lifetime_ps": 480, "percent_of_heat": 2.1}, {"branch": 1, "at": "q = (1/9, 0, 0)", "equivalent_wavevectors": 2, "frequency_cm-1": 8, "speed_km_per_s": 1.9, "lifetime_ps": 590, "percent_of_heat": 2.0}, {"branch": 1, "at": "q = (1/9, 0, 1/17)", "equivalent_wavevectors": 4, "frequency_cm-1": 11, "speed_km_per_s": 1.8, "lifetime_ps": 330, "percent_of_heat": 2.0}, {"branch": 2, "at": "q = (1/9, 0, 1/17)", "equivalent_wavevectors": 4, "frequency_cm-1": 11, "speed_km_per_s": 1.8, "lifetime_ps": 330, "percent_of_heat": 2.0}, {"branch": 2, "at": "q = (0, 1/5, 0)", "equivalent_wavevectors": 2, "frequency_cm-1": 10, "speed_km_per_s": 1.8, "lifetime_ps": 420, "percent_of_heat": 1.9}, {"branch": 1, "at": "q = (1/9, 2/5, 1/17)", "equivalent_wavevectors": 8, "frequency_cm-1": 21, "speed_km_per_s": 1.8, "lifetime_ps": 100, "percent_of_heat": 0.9}], "heat_capacity_weighted_anharmonic_linewidth_percent_of_frequency": 2.8, "that_linewidth_without_four_phonon_scattering_percent": 1.5, "cubic_forces_at_classical_thermal_displacements_percent_of_harmonic": 28, "four_phonon_percent_of_heat_carrying_phonons_scattering": 20, "tunnelling_percent_of_conductivity": 7}, "structure": {"cell": {"a": 9.32, "b": 13.178, "c": 4.659}, "sites": [["Sr", "2a", 0, 0, 0], ["Sr", "4f", 0.25, 0.25, 0.5], ["Ca", "2b", 0.5, 0, 0], ["Te", "4h", 0.2584, 0, 0.5], ["Te", "4i", 0, 0.2543, 0]], "relaxed_in": "r²SCAN+rVV10", "starting_structure": "a calculated one from the Alexandria database"}, "ground_state": {"method": "r²SCAN+rVV10", "program": "dft", "energy_above_hull_meV_per_atom": 8, "magnetic_order": "none"}, "notes_on_the_results": {"notes": ["The conductivity would be 29% higher without four-phonon scattering, and 1% lower in the relaxation-time approximation.", "Our own correction for the longest sound waves, which phono3py's mesh samples poorly, gives 6% of the conductivity.", "The grains' walls are taken to scatter every phonon. The conductivity in grains includes 0.24 W/(m K) of tunnelling, which was calculated again with the walls' scattering added to the modes' widths. The values by axis within one grain include tunnelling.", "Tunnelling isn't calculated again for the mean values without four-phonon scattering and with one isotope of each element, but is held at 0.24 W/(m K).", "By the fitted force constants, the lowest optical mode at Γ is 51 cm⁻¹, moving the atoms mostly along c, with 64% of its kinetic energy on Te (37% on Te1 and 27% on Te2) and 32% on Sr (20% on Sr2 and 12% on Sr1); and the lowest mode of the waves that double the cell, at the zone-boundary point q = (1, 0, 0) ≡ (0, 1, 0), is 38 cm⁻¹, with 59% of its kinetic energy on Te (59% on Te2) and 41% on Sr (41% on Sr2). Under 40 cm⁻¹ the fit can be off by tens of cm⁻¹, and can hide a weak instability. A mode can be low because its atoms are heavy, so these shares needn't show which atom is held most loosely.", "A separate calculation of its harmonic spectrum, by frozen waves, found no imaginary mode at its own wavevectors."]}, "run_times": {"this_property": ["Drawing of randomly displaced supercells: 1 s on 4 vCPUs (AMD EPYC).", "r²SCAN+rVV10 single point, 96 runs: from 5 s (40 atoms, 4 k-points) to 26 s (24 atoms, 3×3×3 k-mesh) on 16 vCPUs (AMD EPYC), summing to 21 min.", "r²SCAN+rVV10 single point, 48 runs: from 20 s to 28 s (both of those: 24 atoms, 2×2×2 k-mesh) on 4 vCPUs (AMD EPYC), summing to 20 min.", "r²SCAN DFPT permittivity and Born charges with their ground state (8 atoms, 54 k-points, further k-points of its own for the field's response): 32 s on 16 vCPUs (AMD EPYC).", "phono3py and FourPhonon, phonon Boltzmann transport with three-phonon scattering and randomly sampled four-phonon processes, after a fit of force constants to given forces (8 atoms, 1,530 three-phonon q-points): 3.9 min on 16 vCPUs (AMD EPYC).", "Together these used 8.0 vCPU-hours."]}}